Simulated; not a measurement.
{"formula": "Cs2AgCaCl6", "space_group": "P4/mmm", "property": "magnetic ground state among collinear orders", "method": {"name": "r²SCAN+rVV10", "program": "dft", "known_error": "On oxides and halides that come out as metals without a U in our tests, it told rightly whether a magnet has a net moment or is an antiferromagnet in 25 of 44, and gave moments to 32 of 38 that have no magnetic order. Its competing phases and elements may have used any of our builds. Put on one zero, their energies agreed within 0.13 meV per atom in nine of ten, but about one magnetic run in fifty ended in another state."}, "notes": ["The moments are spins alone, and a site's is that within a sphere whose radius is about 0.4 of its atom's shortest bond.", "A label such as Cl2 counts that element's sites, in the structure's order.", "Without a U, r²SCAN+rVV10 can turn an insulating oxide or halide with moments into a metal.", "r²SCAN+rVV10 can give a metal moments that are too large, or that the real one lacks, and can choose the wrong order."], "caution": "Some of these results are doubtful; see the notes after them.", "values": {"magnetic_order": "antiferromagnetic", "kind_of_order_is_decided_in_this_method": false, "net_moment_μB_per_formula_unit": 0.0, "site_moments_μB": {"Ag": [0.15, -0.15], "Cl2": [0.04, -0.04], "Cl3": [0.05, -0.05]}, "list_of_orders": [{"order": "parallel spins", "energy_meV_per_magnetic_atom": 0}, {"order": "the ground state's order (spins opposed in none of the Ag–Ag pairs at 5.26 Å and all at 10.45 Å)", "energy_meV_per_magnetic_atom": 0.4}, {"order": "spins opposed in half of the Ag–Ag pairs at 5.26 Å and all at 10.45 Å", "energy_meV_per_magnetic_atom": 4.6}, {"order": "no moments", "energy_meV_per_magnetic_atom": 14.4}]}, "structure": {"cell": {"a": 5.257, "c": 10.448}, "sites": [["Cs", "2g", 0, 0, 0.2404], ["Ag", "1c", 0.5, 0.5, 0], ["Ca", "1d", 0.5, 0.5, 0.5], ["Cl", "2e", 0, 0.5, 0.5], ["Cl", "2f", 0, 0.5, 0], ["Cl", "2h", 0.5, 0.5, 0.2402]], "relaxed_in": "r²SCAN+rVV10", "starting_structure": "a calculated one from the Alexandria database"}, "ground_state": {"method": "r²SCAN+rVV10", "program": "dft", "energy_above_hull_meV_per_atom": 34}, "notes_on_the_results": {"notes": ["By their coarse meshes of k-points, the list's energies can be several meV off.", "The magnetic order is undecided, since the lowest states are too close to rank with confidence. The values are for one of them. Spins are parallel out to 7.43 Å, and opposed in all of the Ag–Ag pairs at 10.45 Å and in none at 10.51 Å. The spins form alternating (001) layers, 10.4 Å apart. The pairs that Cl bridges at over 140° are Ag–Cl–Ag at 5.26 Å (180°), all parallel.", "This is the lowest state found from ten collinear starts. The list's distances and energies, per Ag, are from rougher runs with fewer k-points, on the structure relaxed from parallel spins. With the full k-points, and relaxed only where that promised a gain, this state lies 0.9 meV per Ag below parallel spins. Relaxing this order promised next to no gain, so its structure is the one to which the parallel start relaxed."]}}